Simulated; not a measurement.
{"formula": "Na2SrCeF8", "space_group": "I-4m2", "property": "electric field gradients and quadrupole couplings", "method": {"name": "r²SCAN", "program": "dft", "known_error": "In our tests on 74 crystals, 83 quadrupole couplings of various elements lay typically 10% from the measured ones, and within 25% four times in five, though small ones can be far off."}, "notes": ["The gradients are for atoms at rest. Vzz is the tensor's principal value of largest size. A coupling is the size of eQVzz/h, for the isotope's tabulated quadrupole moment Q (Stone, IAEA, INDC(NDS)-0833, 2021). A site's number counts its element's sites in the structure's order.", "Spin–orbit coupling is left out, which can move the gradients at and beside Ce. In our tests it moved some heavy elements' by next to nothing, and Bi's in Bi₂Se₃ by over half.", "The remaining notes are on the crystal's structure and ground state.", "The gap of a halide in r²SCAN is typically 25 to 35% too narrow, by our tests."], "structure": {"cell": {"a": 5.54, "c": 11.161}, "sites": [["Na", "2a", 0, 0, 0], ["Na", "2c", 0, 0.5, 0.25], ["Sr", "2b", 0, 0, 0.5], ["Ce", "2d", 0, 0.5, 0.75], ["F", "16j", 0.2354, 0.2615, 0.868]], "relaxed_in": "r²SCAN", "starting_structure": "a calculated one from the Alexandria database"}, "values": {"sites": {"Na1": {"Vzz_1e21_V_per_m2": -0.29, "asymmetry": 0.0, "Vzz_axis": "along c", "isotope": "23Na", "quadrupole_coupling_size_MHz": 0.74, "highest_NQR_line_MHz": 0.37}, "Na2": {"Vzz_1e21_V_per_m2": 0.28, "asymmetry": 0.0, "Vzz_axis": "along c", "isotope": "23Na", "quadrupole_coupling_size_MHz": 0.715, "highest_NQR_line_MHz": 0.358}, "Sr": {"Vzz_1e21_V_per_m2": -1.68, "asymmetry": 0.0, "isotope": "87Sr", "quadrupole_coupling_size_MHz": 12.4, "highest_NQR_line_MHz": 2.06}, "Ce": {"Vzz_1e21_V_per_m2": 0.11, "asymmetry": 0.0}, "F": {"Vzz_1e21_V_per_m2": 3.7, "asymmetry": 0.11}}}, "ground_state": {"method": "r²SCAN", "program": "dft", "energy_above_hull_meV_per_atom": 0, "magnetic_order": "none"}, "run_times": {"this_property": ["r²SCAN single point with electric field gradients (12 atoms, 245 k-points): 18 s on 4 vCPUs (Intel Xeon)."]}}